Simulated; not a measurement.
{"step": "cyclo[C(CH3)(O)CHCHCHCH]* → (MeCp)* + O*", "abbreviations": {"MeCp": "methylcyclopentadienyl, C6H7"}, "face": "Ir(211)", "about": "Part of a network of reactions for the thermal atomic layer deposition of Ir on itself. The slab was cut from the crystal at rev-vdW-DF2's lattice (a = 3.859 Å), and is 8.5 Å thick, with its lowest 50% of atoms held. It has (111) terraces three atoms wide, between (100) steps. In rev-vdW-DF2's tests of this slab with Cl, CO and an adatom, a finer k-mesh than the energies' moved an energy of adsorption by up to 0.008 eV (0.4%), a wider cell (where the site was the same) by 0.009 eV (0.5%), and more held layers by 0.02 eV (1.2%), where the percentages are of those energies' mean size.", "method": "Plane-wave PAW DFT in our DFT code. rev-vdW-DF2 made the structures and vibrations, from starts that learned potentials proposed, and r²SCAN+rVV10, optB88-vdW and RPBE are single points on those structures. optB88-vdW is close kin to rev-vdW-DF2, so their agreement shows little, and RPBE has no dispersion, so it binds large fragments too weakly. A star marks what is adsorbed. Each fragment is alone in its cell on a clean face, where a film that grows is crowded and rough. Energies are electronic, with no zero-point energy unless they say so. The slab is Ir72, with its lowest 36 atoms held, in a cell of 1.09 nm² by 25 Å, with a dipole correction. Its k-mesh is 2×2 shifted for structures and 3×3 shifted for energies, which are extrapolated from a Gaussian smearing of 0.2 eV. Each energy had a search for lower electronic states. rev-vdW-DF2's also tested for a magnet, and the other methods have spin only where it found one. Wavenumbers are with the slab held still, so by the reduced mass the stretch of a bond to one of its atoms is too low, by up to about half where that atom is much the lighter. Reactants and products are each at their lowest found, and apart, from runs that aren't among those timed here. Atoms count as bonded within 1.22 times the sum of their covalent radii plus 0.1 Å, and hollows of different stacking aren't told apart.", "search": "The learned potential PET-MAD began 18 scans and 40 guesses with the bonds half made, and refined the lowest, which it also tried at 24 other places. Another learned potential climbed from 32 copies of the lowest tops. DFT tried 2 of the lowest paths, and a lower one may exist. Moves between sites and conformers are taken to be faster than the step. One calculator jumped between all these structures, which is the likely cause of any warning on its trajectory's energy.", "known_errors": ["Against 15 barriers of small molecules on Ru, Rh, Ir and NiAl, derived from measurements (three are those of functionals that match molecular beams, one of them RPBE), the mean absolute error was 0.41 eV (46% of the mean size) in rev-vdW-DF2, 0.50 (55%) in r²SCAN+rVV10, 0.35 (39%) in optB88-vdW and 0.16 (18%) in RPBE. On average rev-vdW-DF2 put the 7 from the gas 0.56 eV (77%) too low, the 5 splittings on the surface 0.29 eV (31%) too low and the 3 recombinations 0.28 eV (22%) too high. In rev-vdW-DF2, 29 differences between them of over 0.2 eV (0.87 on average) were 58% off, and 86% had the right sign. So rev-vdW-DF2 missed our pass mark (0.2 eV and 25%, with differences under 50% off and 85% right in sign). RPBE met it. Trends between faces are barely tested. No measured case had a halogen, a precursor or a large ligand, or was on Mo or a silicide.", "A random 162 steps were searched again on PET-MAD alone, about three times as hard and from another seed. In rev-vdW-DF2 its top was over 0.1 eV lower (about 14% of a typical barrier) in 24, and that much higher in 11. Only 10 of the lower ones were converged saddles that lead to the products, and those were at most 0.5 eV lower.", "As a test of the program alone, VASP made r²SCAN+rVV10 single points on the same structures for 1099 steps of smaller fragments without spin. Its barriers differed from our DFT code's by a mean 0.004 eV (0.6% of their mean size), and by at most 0.03."], "outcome": "The top is a saddle that was converged on DFT's forces, with a negative curvature along its mode. DFT relaxations from its two sides gave the structures before and after it. Those could stop at 0.05 eV/Å, so either may be a shelf and no true minimum.", "top_above_the_reactants_eV": {"rev-vdW-DF2": 1.09, "r²SCAN+rVV10": 1.16, "optB88-vdW": 1.07, "RPBE": 1.33, "range": "0.26 eV, 22% of their mean size (0.09 eV without RPBE)"}, "reaction_energy_eV": {"rev-vdW-DF2": -0.9, "r²SCAN+rVV10": -0.93, "optB88-vdW": -0.88, "RPBE": -0.89, "range": "0.05 eV, 6% of their mean size (0.05 eV without RPBE)", "signs": "agree"}, "rates": {"about": "By transition-state theory, at kT/h over the highest in free energy of the top and the two sides, with no tunnelling, diffusion or count of equivalent paths. Where two fragments meet, a constant is per site, and is to be multiplied by both coverages. The adsorbate's atoms vibrate harmonically on a rigid slab, with imaginary modes and those under 50 cm⁻¹ raised to that, which understates the entropy of what is loosely bound.", "°C": [200, 300, 400], "forward": {"rev-vdW-DF2_zero_point_change_to_the_top_eV": -0.07, "rev-vdW-DF2_prefactor_over_the_top_at_300_°C_per_s": "1.0e+13", "log10_rate_constant_per_s": {"rev-vdW-DF2": [2.1, 4.0, 5.4], "r²SCAN+rVV10": [1.3, 3.4, 4.9], "optB88-vdW": [2.2, 4.2, 5.5], "RPBE": [-0.5, 1.9, 3.6], "range": [2.7, 2.3, 1.9], "range_without_RPBE": [0.9, 0.8, 0.6]}}, "backward": {"rev-vdW-DF2_zero_point_change_to_the_top_eV": -0.02, "rev-vdW-DF2_prefactor_over_the_top_at_300_°C_per_s": "3.5e+12", "log10_rate_constant_per_s": {"rev-vdW-DF2": [-8.4, -4.7, -2.1], "r²SCAN+rVV10": [-9.6, -5.7, -3.0], "optB88-vdW": [-8.0, -4.4, -1.9], "RPBE": [-10.9, -6.8, -3.9], "range": [2.9, 2.4, 2.0], "range_without_RPBE": [1.6, 1.3, 1.1]}}}, "in_rev-vdW-DF2": {"apart": {"cyclo[C(CH3)(O)CHCHCHCH]*": "O to 1 Ir; C to 1 Ir (×4)", "(MeCp)*": "C to 1 Ir (×5)", "O*": "O to 2 Ir"}, "along_the_path": {"before": {"eV_against_the_top_on_the_structures_mesh": -0.6, "parting_C5–O6_Å": 1.48, "bonded": "O to 2 Ir; C to 1 Ir (×4)"}, "top": {"eV_against_the_top_on_the_structures_mesh": 0.0, "parting_C5–O6_Å": 2.09, "bonded": "O to 2 Ir; C to 1 Ir (×4)"}, "after": {"eV_against_the_top_on_the_structures_mesh": -0.65, "parting_C5–O6_Å": 2.66, "bonded": "C to 1 Ir (×5); O to 2 Ir"}}, "at_the_top": {"bonds_to_the_slab_Å": {"O6–Ir(s)": [1.9, 2.08], "C7–Ir(s)": [2.2], "C9–Ir(s)": [2.13], "C11–Ir(s)": [2.23], "C13–Ir(s)": [2.25]}, "own_bonds_Å": {"C1–C5": 1.49, "C5–C7": 1.45, "C7–C9": 1.51, "C9–C11": 1.49, "C5–C13": 1.47, "C11–C13": 1.44}, "bader_charge_e": -0.66, "bader_charges_e": {"C1": 0.05, "C5": 0.09, "O6": -0.78, "C7": -0.11, "C9": -0.08, "C11": -0.08, "C13": -0.09}, "work_function_eV": {"clean": 5.53, "with_it": 4.45}, "d_band_centre_of_the_bonded_atoms_when_clean_eV": -2.09, "largest_move_of_a_slab_atom_Å": 0.22, "wavenumbers_cm-1": "321i 106 127 161 218 229 250 320 351 380 413 515 574 604 630 743 832 848 854 897 906 919 943 973 986 1038 1142 1198 1236 1261 1316 1345 1373 1416 1425 2915 2995 2997 3008 3036 3043 3093", "structure_Å": "C1 0.00 0.00 3.65; H2 -0.26 -0.69 4.47; H3 0.98 0.45 3.87; H4 -0.77 0.79 3.61; C5 0.04 -0.78 2.38; O6 0.60 0.94 1.32; C7 1.15 -1.62 1.97; H8 2.04 -1.68 2.61; C9 0.58 -2.89 1.37; H10 0.87 -3.84 1.84; C11 -0.88 -2.61 1.26; H12 -1.62 -3.41 1.23; C13 -1.17 -1.28 1.73; H14 -2.16 -0.96 2.05; Ir(s) -0.72 1.46 0.07; Ir(s) 1.60 -0.46 0.15; Ir(s) 1.17 -2.98 -0.67; Ir(s) -1.04 -1.26 -0.52"}}, "run_times": ["a search for a fragment's poses with the learned potential PET-MAD (86 atoms): 562 s on 16 vCPUs (AMD EPYC).", "a search for a step's saddles with the learned potential PET-MAD (86 atoms): 2,038 s on 16 vCPUs (Intel Xeon).", "rev-vdW-DF2 search for a saddle and its ends in our DFT code, with the learned potential PET-MAD choosing the steps (86 atoms): 755 s on 16 vCPUs (AMD EPYC).", "rev-vdW-DF2 relaxation of a slab in our DFT code (72 atoms): 37 s on 16 vCPUs (AMD EPYC).", "rev-vdW-DF2 single point on a slab in our DFT code, with a search for lower electronic states, 3 runs (72 to 86 atoms): 23 to 469 s each on 16 vCPUs (AMD EPYC).", "r²SCAN+rVV10 single point on a slab in our DFT code, with a search for lower electronic states, 2 runs (72 to 86 atoms): 120 to 189 s each on 16 vCPUs (AMD EPYC).", "optB88-vdW single point on a slab in our DFT code, with a search for lower electronic states, 2 runs (72 to 86 atoms): 48 to 100 s each on 16 vCPUs (AMD EPYC).", "RPBE single point on a slab in our DFT code, with a search for lower electronic states, 2 runs (72 to 86 atoms): 37 to 72 s each on 16 vCPUs (AMD EPYC, Intel Xeon).", "searches for saddles and their ends with a learned potential, and not DFT (86 atoms): 49 s on one shared H100.", "rev-vdW-DF2 force constants of an adsorbate by finite differences in our DFT code, 3 runs (86 atoms): 389 to 928 s each on 16 vCPUs (AMD EPYC, Intel Xeon)."]}